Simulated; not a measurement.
{"formula": "LiSrAl3N4", "space_group": "P-1", "property": "relaxed structure and ground state", "method": {"name": "rVV10", "program": "VASP 6.6.1", "in_general": "The crystal is relaxed with density functional theory in VASP, a plane-wave PAW code, using rVV10, a nonlocal van der Waals functional, with spin. DFT starts from a learned potential's guess (PET-MAD or PET-OMat) where that lies near the starting structure, and from the starting structure too where the guess goes far. A few collinear magnetic orders are tried wherever a moment survives, and the relaxation keeps the starting symmetry unless such an order lowers it. All this is at 0 K, for perfectly ordered crystals, without zero-point energy, spin–orbit coupling or a Hubbard U. VASP gives the energies, forces and stresses, and our own optimiser moves the atoms and the cell, with the stress corrected for the finite cutoff."}, "structure": {"cell": {"a": 5.897, "b": 7.543, "c": 10.009, "alpha": 83.73, "beta": 76.88, "gamma": 79.62}, "sites": [["Li", "2i", 0.0319, 0.173, 0.3886], ["Li", "2i", 0.2895, 0.3197, 0.8555], ["Sr", "2i", 0.4752, 0.1157, 0.1286], ["Sr", "2i", 0.4954, 0.3661, 0.3727], ["Al", "2i", 0.0308, 0.9387, 0.1247], ["Al", "2i", 0.0529, 0.4543, 0.6235], ["Al", "2i", 0.0635, 0.7026, 0.867], ["Al", "2i", 0.3205, 0.0568, 0.6003], ["Al", "2i", 0.3248, 0.5601, 0.1019], ["Al", "2i", 0.3309, 0.7917, 0.3527], ["N", "2i", 0.1147, 0.4177, 0.22], ["N", "2i", 0.1265, 0.1454, 0.9957], ["N", "2i", 0.1501, 0.6328, 0.4716], ["N", "2i", 0.1584, 0.9091, 0.7384], ["N", "2i", 0.3016, 0.7913, 0.1675], ["N", "2i", 0.3309, 0.295, 0.644], ["N", "2i", 0.3372, 0.0234, 0.4114], ["N", "2i", 0.3486, 0.5683, 0.9075]], "relaxed_in": "rVV10", "starting_structure": "a calculated one from the Materials Project", "before_relaxation": {"space_group": "P-1", "cell": {"a": 5.885, "b": 7.531, "c": 9.998, "alpha": 83.58, "beta": 76.82, "gamma": 79.55}, "sites": [["Li", "2i", 0.0327, 0.1745, 0.3875], ["Li", "2i", 0.2906, 0.3201, 0.8559], ["Sr", "2i", 0.4762, 0.1165, 0.1283], ["Sr", "2i", 0.4975, 0.3653, 0.3737], ["Al", "2i", 0.0309, 0.9382, 0.1246], ["Al", "2i", 0.052, 0.4543, 0.6234], ["Al", "2i", 0.0642, 0.7037, 0.867], ["Al", "2i", 0.3211, 0.0572, 0.6], ["Al", "2i", 0.3244, 0.559, 0.1023], ["Al", "2i", 0.3319, 0.7915, 0.3521], ["N", "2i", 0.1137, 0.4163, 0.2202], ["N", "2i", 0.1263, 0.1449, 0.9961], ["N", "2i", 0.1512, 0.6319, 0.4711], ["N", "2i", 0.1591, 0.9097, 0.7389], ["N", "2i", 0.302, 0.7906, 0.1673], ["N", "2i", 0.3308, 0.2953, 0.644], ["N", "2i", 0.338, 0.0226, 0.4116], ["N", "2i", 0.3492, 0.5691, 0.9077]]}}, "values": {"volume_Å3_per_atom": 11.82, "density_g_per_cm3": 3.62, "formation_energy_eV_per_atom": -1.264, "band_gap_eV": 2.94, "least_direct_gap_eV": 3.1, "magnetic_order": "none"}, "notes_on_the_results": {"notes": ["Relaxed LiSrAl₃N₄: space group P-1, 36 atoms in the primitive cell, 11.82 Å³ per atom, 3.62 g/cm³", "Neighbours: Li1 and Li2 have 4 N (3 at 1.99 to 2.11 and 1 at 2.37 to 2.40 Å) [LiN₄, with angles of 88 to 122°]. Sr1 and Sr2 have 8 N at 2.66 to 3.02 Å [SrN₈ cube]. Al1 and Al4 have 4 N at 1.87 to 1.99 Å and 2 Al at 2.65 to 2.67 Å [AlN₄, with angles of 93 to 120°]. Al2, Al3, Al5 and Al6 have 4 N at 1.89 to 1.99 Å and 1 Al at 2.66 to 2.67 Å [AlN₄, with angles of 93 to 119°]. N1 and N5 have 3 Al at 1.88 to 1.91 Å, 1 Li at 2.37 to 2.40 Å and 2 Sr at 2.78 to 3.02 Å. N2, N3, N4, N6, N7 and N8 have 3 Al at 1.87 to 1.99 Å, 1 Li at 1.99 to 2.11 Å and 2 Sr at 2.66 to 2.91 Å. The shortest Li–Al distance is 2.73 Å, Sr–Al 3.12 Å, Sr–Sr 3.20 Å, Li–Sr 3.25 Å and Li–Li 3.26 Å.", "Formation energy: −1.264 eV per atom, from bcc Li (space group Im-3m), fcc Sr (space group Fm-3m), fcc Al (space group Fm-3m) and N₂ molecules.", "Magnetism: no moments survive from a start with parallel spins.", "Band gap (rVV10): 2.94 eV, indirect, from a point near k = (0.12, 0.32, 0.49) to the zone-boundary point k = (0.5, 0.5, 0.5). The least direct gap is 3.10 eV, at a point near k = (0.21, 0.4, 0.55). Here k is in the reciprocal axes of the conventional cell."]}, "run_times": {"this_calculation": ["The learned potential PET-MAD, first guess at the structure, which DFT may not use (36 atoms): 16 s on 4 vCPUs (AMD EPYC).", "VASP, rVV10 single point, 2 runs (36 atoms): 2.5 min (12 k-points, spin-polarised, light settings) and 3.9 min (60 k-points) on 32 vCPUs.", "The learned potential PET-OMat, finite-difference Hessian to precondition DFT's relaxation (36 atoms): 22 s on 4 vCPUs (AMD EPYC).", "VASP, rVV10 relaxation (36 atoms, 12 k-points, 3 steps): 3.1 min on 32 vCPUs (Intel Xeon).", "VASP, rVV10 single point with band energies (36 atoms, 24 k-points, bands at 167 k-points): 11 min on 32 vCPUs (Intel Xeon).", "Together these used 11 vCPU-hours."]}}